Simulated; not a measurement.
{"material": "A free film of wurtzite (P6₃mc) GaN with (0001) faces, 6 layers of cations thick, in a 2×2 cell, at its crystal's own lattice, with 4 × (Cl⁻ added on the polarisation's positive face and H⁺ added on its negative one) in the cell", "series": ["A free film of a compound in the phase wurtzite (P6₃mc) with (0001) faces, 6 layers of cations thick, in a 2×2 cell, at its crystal's own lattice, with 4 × (Cl⁻ added on the polarisation's positive face and H⁺ added on its negative one) in the cell. What changes is the compound.", "A free film of wurtzite (P6₃mc) GaN with (0001) faces, 6 layers of cations thick, in a 2×2 cell, at its crystal's own lattice. What changes is what cancels the polarisation's bound charge.", "A free film of wurtzite (P6₃mc) GaN with (0001) faces, 6 layers of cations thick, in a 2×2 cell, at its crystal's own lattice, with n × (Cl⁻ added on the polarisation's positive face and H⁺ added on its negative one) in the cell. What changes is the number n."], "method": "Plane-wave PAW DFT in VASP 6.6.1, with static nuclei and a 600 eV cutoff, on a neutral periodic film of Ga24N24Cl4H4 with 14 Å of vacuum and a dipole correction. It was cut from the crystal's r²SCAN+rVV10 structure (indexed on a cell of 3.185, 3.185 and 5.188 Å at 90.0°, 90.0° and 120.0°), with a face of 6.369 × 6.369 Å at 60.0°. Energies are on a 3×3 k-mesh. There is no vibrational energy, substrate or electrode. The learned potential PET-MAD, with an electrostatic term of ours, relaxed 918 arrangements of a face on 1 cut of the crystal, with the inside held, and then 25 whole films. With its steps, r²SCAN+rVV10 relaxed 4 structures, and this is the lowest that keeps the phase. The others ended +0.46, +0.46 and +0.46 eV from it. No larger cell was searched, and no other phase unless the film fell into it. Its cations were cut only as they can be in the face's smallest cell. Every atom was free, with no symmetry. The other functionals' values are single points on that structure and on its crystal's. By our own marks, a film keeps its phase if at most a twentieth of its middle layers' bonds break, as few are new, and as vectors they lie within 0.28 Å of the crystal's on average. A bond that moves by over 1.2 Å counts as broken.", "known_errors": ["We have no measured energy for this sort of ending.", "The crystals' ionisation energies in HSE06, one-shot or self-consistent, against 9 from photoemission on oxides and GaN: 7% off on average (our mark is 10%), and 3 are too large in size; the changes between them are 71% off (mark 50%), and 24 of 27 go the right way. This missed our marks.", "A search with twice the effort, from another seed, found a lower form, by over 0.02 J/m², in 3 of 34 films with an ending or moved ions that keep their phase. The largest gain was 0.09 J/m², or 8% of their mean surface energy.", "The records give the forms so found, but a film with no such start may have missed as much.", "With hydrogen on the faces, the levels depend on which of several nearly tied arrangements is lowest. In 33 of our first 94 watered films with several forms, those within 0.1 eV of each other differed by over 0.5 eV in the vacuum's step, and by up to 1.9 eV, or 30% of an ionisation energy.", "In PBEsol, Quantum ESPRESSO's energies for each area differ from VASP's by 1.1% on average, in 82 of our bare films.", "On average over the 22 of our bare GaN films that had both, one-shot HSE06 differs from self-consistent HSE06 by 0.2% in the energy for each area, +0.15 eV (+2.4%) in the ionisation energy and -0.00 eV (-0.1%) in the gap."], "doubts": ["Some of these results are doubtful; see the notes after them."], "thickness_at_the_crystal's_density_nm": 1.56, "r²SCAN+rVV10_phase": "Of the 48 bonds that its middle has as cut, it has broken 0, and it has made 0 new. As vectors they lie 0.05 Å from the crystal's. The coordination there is 4.0. So it keeps its phase.", "energies": {"about": "The film's energy over that of its crystal and the gases, for the area of its two faces, so it's their mean. The cell takes up 4 HCl, as free molecules at 0 K.", "excess_energy_J_per_m2": {"r²SCAN+rVV10": 0.206, "r²SCAN": 0.174, "PBEsol": 0.108, "LDA": -0.071, "spread_as_percent_of_the_main_value": 134}, "the_compound's_usual_phase": "wurtzite (P6₃mc)", "the_film's_energy_over_that_phase's_crystal_and_the_gases_meV_per_cation": {"r²SCAN+rVV10": 37.7, "r²SCAN": 31.7, "PBEsol": 19.8, "LDA": -13.1}, "energy_of_the_change_from_the_bare_film_eV": {"for": "each pair of charges", "r²SCAN+rVV10": -3.618, "r²SCAN": -3.424, "PBEsol": -3.263, "LDA": -3.612, "methods_agree_on_the_sign": "yes"}}, "r²SCAN+rVV10_stress": {"about": "The film's stress beyond its crystal's, as the mean of its two faces. It's positive where a face would shrink, and x is along the cell's first axis.", "excess_stress_N_per_m": {"xx": -1.29, "yy": -1.27, "xy": 0.0}}, "r²SCAN+rVV10_polarisation": {"the_crystal's_bound_charge_by_formal_charges": "2.96 e on each face of the cell (135 μC/cm²), positive on the top", "opposite_charge_of_the_moved_ions_e": 4, "cations'_mean_shift_against_the_anions_along_x_y_and_the_normal_A": {"in_the_crystal": [0.0, 0.0, 0.64], "in_the_film's_middle": [0.0, 0.0, 0.695]}, "about_that_shift": "The film's is the crystal's, plus the mean change in each middle cation's offset from the centre of the 5 anions that are its nearest in the unstrained crystal.", "that_shift_in_the_middle_along_the_crystal's_as_percent_of_it": 108}, "levels_eV": {"the_top's_vacuum_over_the_bottom's": {"r²SCAN+rVV10": 4.83, "r²SCAN": 4.98, "PBEsol": 4.59, "LDA": 4.58}, "a_triplet's_energy_over_this_state_in_r²SCAN+rVV10": "about 0.8. "}, "r²SCAN+rVV10_structure": {"about": "Coordinations are Hoppe's effective ones, with their weighted bond lengths. An anion's charge is Bader's, with its hydrogens'. A face's anions are those down to 1.2 Å under its outer layer of cations.", "space_group_within_0.05_A": "P3m1", "its_cut_leaves_two_like_faces": false, "the_crystal": {"coordination": 4.0, "bond_A": 1.949, "bader_charge_e": 1.62, "anions": ["8 N on 4 cations at 1.95 Å, -1.62 e"]}, "layers_of_cations_from_the_top": {"coordination": [3.8, 4.0, 4.0, 4.0, 4.0, 4.0], "bond_A": [2.031, 1.95, 1.95, 1.951, 1.953, 1.939], "bader_charge_e": [1.62, 1.62, 1.62, 1.62, 1.61, 1.62]}, "spacings_between_them_A": [2.601, 2.605, 2.606, 2.607, 2.614], "their_changes_from_the_crystal's_percent": [0.3, 0.4, 0.5, 0.5, 0.8], "each_face's_anions_and_any_foreign_ones_inside": {"top": ["4 Cl on 1 cation at 2.15 Å, -0.46 e", "4 N on 4 cations at 1.95 Å, -1.60 e"], "bottom": ["4 NH on 3 cations at 1.95 Å, -1.17 e"]}, "cell_A": [[6.369, 0.0, 0.0], [3.185, 5.516, 0.0], [0.0, 0.0, 30.9]], "fractional_positions": {"Cl": "0.3304 0.8325 0.7728; 0.8304 0.8325 0.7728; 0.3304 0.3325 0.7728; 0.8304 0.3325 0.7728", "Ga": "0.3310 0.3330 0.7032; 0.3310 0.8330 0.7032; 0.8310 0.3330 0.7032; 0.8310 0.8330 0.7032; 0.6642 0.6665 0.6190; 0.1642 0.1665 0.6190; 0.1642 0.6665 0.6190; 0.6642 0.1665 0.6190; 0.3310 0.3333 0.5347; 0.3310 0.8333 0.5347; 0.8310 0.3333 0.5347; 0.8310 0.8333 0.5347; 0.1645 0.1668 0.4504; 0.1645 0.6668 0.4504; 0.6645 0.1668 0.4504; 0.6645 0.6668 0.4504; 0.3309 0.3335 0.3660; 0.8309 0.3335 0.3660; 0.8309 0.8335 0.3660; 0.3309 0.8335 0.3660; 0.6637 0.6669 0.2814; 0.1637 0.1669 0.2814; 0.1637 0.6669 0.2814; 0.6637 0.1669 0.2814", "N": "0.1642 0.1664 0.6810; 0.1642 0.6663 0.6810; 0.6642 0.1664 0.6810; 0.6642 0.6664 0.6810; 0.3308 0.3332 0.5966; 0.8308 0.3332 0.5966; 0.3308 0.8332 0.5966; 0.8308 0.8332 0.5966; 0.6643 0.6667 0.5123; 0.1643 0.1667 0.5123; 0.1643 0.6667 0.5123; 0.6643 0.1667 0.5123; 0.3311 0.3334 0.4279; 0.3311 0.8334 0.4279; 0.8311 0.3334 0.4279; 0.8311 0.8334 0.4279; 0.1641 0.6668 0.3433; 0.6641 0.6668 0.3433; 0.1641 0.1668 0.3433; 0.6641 0.1668 0.3433; 0.3303 0.8336 0.2604; 0.8303 0.8336 0.2604; 0.3303 0.3336 0.2604; 0.8303 0.3336 0.2604", "H": "0.8302 0.8336 0.2272; 0.3302 0.8336 0.2272; 0.8302 0.3336 0.2272; 0.3302 0.3336 0.2272"}}, "notes_on_the_results": {"doubts": ["The relaxation of the film didn't fully settle, and a force of 0.03 eV/Å is left.", "The gap of the film is closed in r²SCAN+rVV10, so electrons may have moved between its faces or into empty states. Its k-mesh is then too coarse, so its energies and the vacuum's step are unsure, and no band edge is given.", "By formal charges, the crystal's polarisation and any moved ions leave over 11 μC/cm² on each face. So its energy and stress include those of the field and the changed polarisation throughout it, and aren't its faces' own."]}, "run_times": ["a crystal's r²SCAN+rVV10 relaxation in VASP, with steps from PET-MAD (4 atoms): 391 s on 8 vCPUs (AMD EPYC).", "a search of the faces with the learned potential PET-MAD, 5 runs (12 to 56 atoms): 56 to 226 s each on 16 vCPUs (AMD EPYC, Intel Xeon).", "a film's r²SCAN+rVV10 relaxation in VASP, with steps from PET-MAD, 8 runs (56 atoms): 2,513 to 3,841 s each on 32 vCPUs (AMD EPYC, Intel Xeon).", "relaxations with the learned potential PET-MAD, 2 runs (12 to 56 atoms): 21 to 34 s each on 8 vCPUs (AMD EPYC, Intel Xeon).", "a film's single points in VASP, in r²SCAN+rVV10, r²SCAN, PBEsol and the LDA, with Bader's charges by critic2 (56 atoms): 3,799 s on 32 vCPUs (AMD EPYC).", "a film's r²SCAN+rVV10 single point in VASP, as a triplet (56 atoms): 1,035 s on 32 vCPUs (Intel Xeon).", "a crystal's single points in VASP, in r²SCAN+rVV10, r²SCAN, PBEsol and the LDA, with Bader's charges by critic2 (16 atoms): 402 s on 16 vCPUs (AMD EPYC).", "a crystal's single points in VASP, in r²SCAN+rVV10, r²SCAN, PBEsol and the LDA, with Bader's charges by critic2, 2 runs (4 atoms): 160 to 286 s each on 8 vCPUs (AMD EPYC).", "a film's r²SCAN+rVV10 relaxation in VASP, with steps from PET-MAD, 3 runs (12 atoms): 466 to 2,249 s each on 8 vCPUs (AMD EPYC, Intel Xeon).", "a film's single points in VASP, in r²SCAN+rVV10, r²SCAN, PBEsol and the LDA, with Bader's charges by critic2 (12 atoms): 1,601 s on 8 vCPUs (AMD EPYC).", "a film's r²SCAN+rVV10 single point in VASP, as a triplet (12 atoms): 935 s on 8 vCPUs (AMD EPYC).", "a molecule's r²SCAN+rVV10 relaxation in VASP, and its single points in the other functionals (2 atoms): 239 s on 16 vCPUs (AMD EPYC).", "a crystal's one-shot HSE06 single point in VASP, after one in r²SCAN+rVV10 (4 atoms): 320 s on 8 vCPUs (AMD EPYC).", "a crystal's one-shot HSE06 single point in VASP, after one in r²SCAN+rVV10 (16 atoms): 633 s on 16 vCPUs (AMD EPYC)."]}